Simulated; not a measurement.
{"formula": "RuP3O9", "space_group": "P2_1/c", "property": "relaxed structure and formation energy", "method": {"name": "r²SCAN", "program": "dft", "known_error": "On oxides and halides in our tests, it missed measured formation enthalpies by 0.07 eV per atom and volumes by 1% on average. Its competing phases and elements may have used any of our builds. Put on one zero, their energies agreed within 0.13 meV per atom in nine of ten, but about one magnetic run in fifty ended in another state."}, "notes": ["A learned potential took the relaxation's first steps, and DFT finished it. No distortion of lower symmetry was looked for, except any that an order of spins or orbitals brings, so the crystal may be unstable against one.", "The hull is built from a list of measured and predicted phases of these elements, in the same method. Most of those were relaxed by a learned potential and then loosely by DFT, which in a few left the potential's cell as it was.", "In our tests the cohesive energies of 22 transition metals missed by 0.4 eV per atom on average, and a compound carries its elements' errors in proportion.", "A label such as P1 counts that element's sites, in the structure's order.", "The formation energy is relative to hcp Ru, black P (measured enthalpies usually start from red P or else from white P, which lies higher) and O₂ molecules.", "A real form can lie above another if it is made at high pressure or temperature. DFT can also misrank two forms, as r²SCAN puts rutile above anatase, and hcp Co above bcc.", "The calculation leaves out spin–orbit coupling, which is strong on Ru, and can change or remove the moments, and with them the order and any gap.", "r²SCAN can choose the wrong magnetic order, or give one to a crystal that really has none."], "caution": "Some of these results are doubtful; see the notes after them.", "structure": {"cell": {"a": 6.328, "b": 15.426, "c": 8.396, "beta": 106.71}, "sites": [["Ru", "4e", 0.1197, 0.1359, 0.3783], ["P", "4e", 0.1513, 0.0445, 0.7218], ["P", "4e", 0.21, 0.1594, 0.0165], ["P", "4e", 0.4082, 0.614, 0.2031], ["O", "4e", 0.0594, 0.0044, 0.344], ["O", "4e", 0.0667, 0.1488, 0.1293], ["O", "4e", 0.1761, 0.0728, 0.9077], ["O", "4e", 0.1842, 0.2341, 0.9027], ["O", "4e", 0.1863, 0.123, 0.6268], ["O", "4e", 0.1978, 0.6634, 0.1392], ["O", "4e", 0.3609, 0.5172, 0.2506], ["O", "4e", 0.4445, 0.1118, 0.4064], ["O", "4e", 0.4649, 0.1531, 0.1198]], "relaxed_in": "r²SCAN", "before_relaxation": {"source": "a calculated one from the Materials Project", "space_group": "P2_1/c", "cell": {"a": 6.303, "b": 15.388, "c": 8.37, "beta": 106.75}, "sites": [["Ru", "4e", 0.1203, 0.1358, 0.3786], ["P", "4e", 0.1506, 0.0448, 0.7216], ["P", "4e", 0.2101, 0.1596, 0.0161], ["P", "4e", 0.4077, 0.6139, 0.2035], ["O", "4e", 0.0603, 0.0038, 0.3446], ["O", "4e", 0.0681, 0.1492, 0.1295], ["O", "4e", 0.1759, 0.0733, 0.9071], ["O", "4e", 0.1847, 0.234, 0.9026], ["O", "4e", 0.187, 0.1232, 0.6269], ["O", "4e", 0.1974, 0.6634, 0.1397], ["O", "4e", 0.3591, 0.5175, 0.2506], ["O", "4e", 0.4444, 0.1115, 0.4053], ["O", "4e", 0.4651, 0.1527, 0.1196]]}}, "values": {"formation_energy_eV_per_atom": -1.997, "energy_above_hull_meV_per_atom": 12, "cohesive_energy_eV_per_atom": 5.23, "band_gap_eV": 0.65, "gap_is_direct": false, "least_direct_gap_eV": 0.68, "density_g_per_cm3": 2.86, "volume_Å3_per_atom": 15.1, "magnetic_order": "ferromagnetic", "kind_of_order_is_decided_in_this_method": false, "net_moment_μB_per_formula_unit": 1.0, "dimensions_of_bonding": 3, "is_polar": false, "nearest_neighbours_Å": {"P–O": 1.48, "Ru–O": 2.02}, "neighbours": {"Ru": "6 O at 2.02 to 2.07 Å [RuO₆ octahedron]", "P1, P2 and P3": "4 O at 1.48 to 1.60 Å", "O1, O2, O4, O5, O6 and O8": "1 P at 1.48 to 1.50 Å and 1 Ru at 2.02 to 2.07 Å (P–O–Ru 128 to 144°)", "O3, O7 and O9": "2 P at 1.58 to 1.60 Å (134 to 139° apart)"}, "lowest_mixture_of_other_formulas": [{"formula": "RuP2O7", "space_group": "P-1", "share_of_atoms": 0.577, "formation_energy_eV_per_atom": -1.935, "structure_is_from": "OQMD"}, {"formula": "P2O5", "space_group": "Pnma", "share_of_atoms": 0.404, "formation_energy_eV_per_atom": -2.118, "structure_is_from": "the Materials Project"}, {"formula": "Ru", "share_of_atoms": 0.019}], "energy_above_that_mixture_meV_per_atom": -26}, "notes_on_the_results": {"notes": ["Its formula gives only the ratio of its atoms. Judged by their distances, some form P6O18 groups.", "The lowest orders that were compared lie within 1 meV per magnetic atom of each other, so in this method the crystal would order only below about 10 K, if at all, unless other pairs of spins couple more strongly.", "Through its 6 O, Ru shares corners with 6 P. Through its 4 O, each P shares corners with 2 Ru and 2 P (P–O–P 134 to 139°).", "The crystal lies 12 meV per atom above another structure of this formula, one from the Materials Project in space group P-1. That structure has a formation energy of −2.009 eV per atom and 14.0 Å³ per atom, and is listed with 26 atoms in its primitive cell. On its own mesh of k-points, that structure's gap is 0.8 eV in r²SCAN (a full calculation may find another magnetic order, and a gap that differs by about 1 eV). The Materials Project or the COD lists a sample in that space group.", "The relaxed crystal is itself among the listed phases, one from the Materials Project, and the Materials Project or the COD lists a sample in its space group.", "The magnetic order is undecided, since the lowest states are too close to rank with confidence.", "The gap depends on the order: in r²SCAN and on the same k-points, another state, with opposed spins and no net moment, has a gap that is 0.07 eV wider.", "The band gap is indirect, from Γ to the zone-boundary point k = (0.5, 0, 0). Both edges of the gap belong to the minority spin. The least direct gap within one spin lies at the zone-boundary point k = (0.5, 0, 0). Here k is in the reciprocal axes of the conventional cell.", "Without a U, the gap in r²SCAN of a compound with moments on an open d shell can be several times too narrow."]}, "run_times": {"relaxation_and_ground_state": ["The learned potential PET-MAD, first guess at the structure, which DFT may not use (52 atoms): 13 s on 4 vCPUs (Intel Xeon).", "r²SCAN single point, 22 runs: from 10 s (52 atoms, 18 k-points, light settings) to 3.4 min (52 atoms, 60 k-points, spin-polarised) on 16 vCPUs (AMD EPYC), summing to 20 min.", "r²SCAN relaxation (52 atoms, 24 k-points, spin-polarised, 10 steps): 2.5 min on 16 vCPUs (AMD EPYC).", "r²SCAN single point with band energies, 3 runs (52 atoms, 60 k-points, spin-polarised): from 63 s (bands at 19 k-points) to 2.2 min (bands at 85 k-points) on 16 vCPUs (AMD EPYC), summing to 4.9 min.", "Together these used 7.3 vCPU-hours."]}}